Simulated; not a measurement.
{"formula": "Y4GaAsSe2", "space_group": "P2/m", "property": "plasma frequency and Fermi velocity", "method": {"name": "r²SCAN", "program": "The DFT code and BoltzTraP2 26.3.1", "known_error": "In our tests on 28 metals, its plasma frequencies missed the measured ones by 13% in the median and were mostly too high, most of all in the magnets Fe and FeSn, at 1.7 and 2.6 times the measured."}, "notes": ["BoltzTraP2 interpolated the bands from 793 irreducible k-points. The sums over the Fermi surface are at 300 K, without spin–orbit coupling. The plasma frequency is Drude's, unscreened. All electrons are taken to have one mean free path λ, which isn't calculated. Correlations that make electrons heavier are left out."], "values": {"plasma_frequency_eV": 2.38, "rms_fermi_velocity_1e5_m_per_s": 5.22, "resistivity_times_mean_free_path_1e-16_ohm_m2": 47.2, "lowest_plasma_frequency_eV": 2.23, "highest_plasma_frequency_eV": 2.52, "resistivity_times_mean_free_path_along_best_axis_1e-16_ohm_m2": 41.7, "resistivity_times_mean_free_path_along_worst_axis_1e-16_ohm_m2": 54.4}, "structure": {"cell": {"a": 7.19, "b": 4.043, "c": 7.213, "beta": 108.79}, "sites": [["Y", "2m", 0.251, 0, 0.7644], ["Y", "2n", 0.2476, 0.5, 0.242], ["Ga", "1a", 0, 0, 0], ["As", "1e", 0.5, 0.5, 0], ["Se", "1f", 0, 0.5, 0.5], ["Se", "1g", 0.5, 0, 0.5]], "relaxed_in": "r²SCAN", "starting_structure": "a calculated one from the Alexandria database"}, "ground_state": {"method": "r²SCAN", "program": "dft", "energy_above_hull_meV_per_atom": 33, "magnetic_order": "none"}, "notes_on_the_results": {"notes": ["The plasma frequency is 2.52 eV at 19° from a, 2.37 along b and 2.23 at 19° from the normal to the ab plane, with a root mean square of 2.38. On their own k-mesh, these sums have 0.20 states per eV and atom at the Fermi level.", "The resistivity times λ is 41.7 × 10⁻¹⁶ Ω m² along b, 47.3 at 5° from a and 54.4 at 5° from the normal to the ab plane, with a harmonic mean of 47.2."]}, "run_times": {"this_property": ["r²SCAN single point with band energies, 5 runs (8 atoms, 240 k-points): from 12 s (bands at 113 k-points) to 15 s (bands at 793 k-points) on 16 vCPUs (AMD EPYC), summing to 66 s.", "BoltzTraP2, band interpolation and Boltzmann transport, 3 runs (8 atoms, 4 bands): from 3 s (288 irreducible k-points) to 6 s (793 irreducible k-points) on 4 vCPUs (AMD EPYC), summing to 14 s.", "Together these used 19 vCPU-minutes."]}}